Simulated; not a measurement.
{"formula": "Sc2ZrRh3Ge3", "space_group": "Amm2", "property": "optical response and colour of a metal", "method": {"name": "r²SCAN", "program": "dft", "known_error": "In our tests on 21 metals, its reflectance near 633 nm missed the measured one by 4 percentage points in the median, but by 19 to 28 in copper, TiN and AuAl₂, and in an earlier test by 38 in VN."}, "notes": ["The spectrum is that of independent particles, without local fields or spin–orbit coupling. The free electrons' damping isn't calculated, but taken as 0.1 eV. The transitions between bands are smeared by 0.1 eV, and their lifetimes, which would smooth peaks and dips, are left out.", "A reflectance is a flat surface's at normal incidence, and the colour is that of its mirror reflection in daylight. They and ε are means over polarisations. The film is free-standing and has that mean ε, and the sunlight is AM1.5G. The sphere is far smaller than the wavelength, and a value for a range is a mean over photon energy. The dip is the lowest clear local minimum from 390 to 750 nm, and its place is only rough.", "The lowest plasmon is taken as the first energy at which ε₁ rises through zero with an ε₂ under 2, or under 5 if that zero is sharp. The strongest peak of energy loss can lie far higher. Over 8 eV ε₁ often grazes zero, so the plasmon can be many eV wide, and another zero could have counted. Its energy hasn't been tested against measurement."], "values": {"unscreened_plasma_energy_of_free_electrons_eV": 3.79, "least_unscreened_plasma_energy_over_polarisations_eV": 1.77, "polarisation_of_plasmon_and_onset": "along a", "lowest_plasmon_eV": 17.0, "interband_onset_eV": null, "reflectance_percent": {"450 nm": 50, "550 nm": 46, "633 nm": 47, "650 nm": 47}, "permittivity_at_633_nm": {"ε1": 6.2, "ε2": 15}, "dip_in_reflectance": {"wavelength_nm": 550, "reflectance_percent": 46}, "interband_ε2": {"0.5 eV": 25, "0.75 eV": 21, "1 eV": 23, "1.25 eV": 25, "1.5 eV": 21, "2 eV": 15, "3 eV": 17, "5 eV": 8.8}, "colour_CIELAB": {"L*": 74, "a*": 2, "b*": -3, "C*": 4}, "sunlight_absorbed_by_an_opaque_piece_percent": 46, "daylight_through_a_10_nm_film_percent": 26, "width_of_hyperbolic_range_eV": 0.43, "absorption_of_a_small_sphere_in_water_um2_per_um3": {"400 to 700 nm": 13, "700 to 1350 nm": 5.6}, "mean_interband_ε2_from_800_to_2500_nm": 23}, "structure": {"cell": {"a": 3.879, "b": 11.503, "c": 6.65}, "sites": [["Sc", "4d", 0, 0.2116, 0], ["Zr", "2a", 0, 0, 0.3674], ["Rh", "2b", 0.5, 0, 0.0341], ["Rh", "4e", 0.5, 0.1209, 0.6649], ["Ge", "2a", 0, 0, 0.7925], ["Ge", "4e", 0.5, 0.1683, 0.2879]], "relaxed_in": "r²SCAN", "starting_structure": "a calculated one from the Open Quantum Materials Database"}, "ground_state": {"method": "r²SCAN", "program": "dft", "energy_above_hull_meV_per_atom": 3, "magnetic_order": "none"}, "notes_on_the_results": {"notes": ["The free electrons' plasma energy is 3.79 eV (6.0 along a, 1.8 along b and 2.1 along c). The plasmon is given for light polarised along a, where the crystal conducts best. That polarisation's ε₁ first rises through zero at 2.18 eV, but with an ε₂ of 10 that is too damped to count as a plasmon. The lowest zero that is sharp, or has little loss, is the plasmon at 17.00 eV.", "Up to 8 eV, the mean ε₂ of the transitions between bands has local peaks of 26 at 1.3 eV and 20 at 2.7 eV. For light polarised along a, the ε₂ of the transitions between bands is already over 1 at 0.3 eV, the lowest energy that is looked at, so no onset is given. A clear window, in which it stays under 1 just above the plasmon, is looked for only where the plasmon lies under 5 eV.", "At 633 nm, by axis, ε is −2.4 + 13i along a, 12 + 15i along b and 9.3 + 18i along c. Depending on the polarisation, it reflects 51% along a, 44% along b and 46% along c, a contrast of 7 points.", "The absorption of a small sphere of it in water has no strong, clear peak between 0.5 and 5 eV, but rises to 57 μm² per μm³ by 5 eV. The sphere's plasmon needs ε₁ near −3.5 and a small ε₂.", "From 0.58 eV to 1.01 eV the crystal is hyperbolic: ε₁ is negative for one polarisation and positive for another, and in both larger in size than ε₂. The loss matters least at 0.80 eV, where ε is −47 + 24i along a, 27 + 19i along b and 24 + 28i along c. Its lower end is set by the positive ε₁, and just beyond it ε is 19 + 20i along b. Its upper end is set by the positive ε₁, and just beyond it ε is 27 + 27i along b."]}, "run_times": {"this_property": ["r²SCAN single point with independent-particle optics (9 atoms, 384 k-points, 96-point k-mesh for the optics, 141 bands, k·p interpolation between the k-points): 1.8 min on 4 vCPUs (AMD EPYC)."]}}